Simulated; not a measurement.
{"step": "CH3CNCH3* → CH3NCCH2* + H*", "face": "MnP-type RhSi(011)", "about": "Part of a network of reactions for the thermal atomic layer deposition of RhSi on itself. The slab was cut from the crystal at rev-vdW-DF2's lattice (a = 5.570, b = 3.107, c = 6.393 Å), and is 7.0 Å thick, with its lowest 50% of atoms held and Si outermost. In rev-vdW-DF2 it had the lowest surface energy of 38 endings of 9 low-index faces that aren't polar, each in its smallest cell, at chemical potentials midway between those of the film's equilibria with its two neighbouring solids. In rev-vdW-DF2's tests of this slab with Cl, CO and an adatom, a finer k-mesh than the energies' moved an energy of adsorption by up to 0.02 eV (1.2%), and more held layers by 0.05 eV (3.8%), where the percentages are of those energies' mean size. The film is taken to be this form of the crystal, though it may grow in another, or be amorphous.", "method": "Plane-wave PAW DFT in our DFT code. rev-vdW-DF2 made the structures and vibrations, from starts that learned potentials proposed, and r²SCAN+rVV10, optB88-vdW and RPBE are single points on those structures. optB88-vdW is close kin to rev-vdW-DF2, so their agreement shows little, and RPBE has no dispersion, so it binds large fragments too weakly. A star marks what is adsorbed. Each fragment is alone in its cell on a clean face, where a film that grows is crowded and rough. Energies are electronic, with no zero-point energy unless they say so. The slab is Rh48Si48, with its lowest 48 atoms held, in a cell of 1.58 nm² by 25 Å, with a dipole correction. Its k-mesh is 2×2 shifted for structures and 2×2 shifted for energies, which are extrapolated from a Gaussian smearing of 0.2 eV. Each energy had a search for lower electronic states. rev-vdW-DF2's also tested for a magnet, and the other methods have spin only where it found one. Wavenumbers are with the slab held still, so by the reduced mass the stretch of a bond to one of its atoms is too low, by up to about half where that atom is much the lighter. Reactants and products are each at their lowest found, and apart, from runs that aren't among those timed here. Atoms count as bonded within 1.22 times the sum of their covalent radii plus 0.1 Å, and hollows of different stacking aren't told apart.", "search": "The learned potential PET-MAD began 18 scans and 40 guesses with the bonds half made, and refined the lowest, which it also tried at 24 other places. Another learned potential climbed from 32 copies of the lowest tops. DFT tried 3 of the lowest paths, and a lower one may exist. Moves between sites and conformers are taken to be faster than the step. One calculator jumped between all these structures, which is the likely cause of any warning on its trajectory's energy.", "known_errors": ["Against 15 barriers of small molecules on Ru, Rh, Ir and NiAl, derived from measurements (three are those of functionals that match molecular beams, one of them RPBE), the mean absolute error was 0.41 eV (46% of the mean size) in rev-vdW-DF2, 0.50 (55%) in r²SCAN+rVV10, 0.35 (39%) in optB88-vdW and 0.16 (18%) in RPBE. On average rev-vdW-DF2 put the 7 from the gas 0.56 eV (77%) too low, the 5 splittings on the surface 0.29 eV (31%) too low and the 3 recombinations 0.28 eV (22%) too high. In rev-vdW-DF2, 29 differences between them of over 0.2 eV (0.87 on average) were 58% off, and 86% had the right sign. So rev-vdW-DF2 missed our pass mark (0.2 eV and 25%, with differences under 50% off and 85% right in sign). RPBE met it. Trends between faces are barely tested. No measured case had a halogen, a precursor or a large ligand, or was on Mo or a silicide.", "A random 162 steps were searched again on PET-MAD alone, about three times as hard and from another seed. In rev-vdW-DF2 its top was over 0.1 eV lower (about 14% of a typical barrier) in 24, and that much higher in 11. Only 10 of the lower ones were converged saddles that lead to the products, and those were at most 0.5 eV lower.", "As a test of the program alone, VASP made r²SCAN+rVV10 single points on the same structures for 1099 steps of smaller fragments without spin. Its barriers differed from our DFT code's by a mean 0.004 eV (0.6% of their mean size), and by at most 0.03."], "outcome": "The top is a saddle that was converged on DFT's forces, with a negative curvature along its mode. DFT relaxations from its two sides gave the structures before and after it. Those could stop at 0.05 eV/Å, so either may be a shelf and no true minimum.", "top_above_the_reactants_eV": {"rev-vdW-DF2": 1.22, "r²SCAN+rVV10": 1.3, "optB88-vdW": 1.23, "RPBE": 1.29, "range": "0.08 eV, 6% of their mean size (0.08 eV without RPBE)"}, "reaction_energy_eV": {"rev-vdW-DF2": 0.39, "r²SCAN+rVV10": 0.31, "optB88-vdW": 0.41, "RPBE": 0.41, "range": "0.10 eV, 26% of their mean size (0.10 eV without RPBE)", "signs": "agree"}, "rates": {"about": "By transition-state theory, at kT/h over the highest in free energy of the top and the two sides, with no tunnelling, diffusion or count of equivalent paths. Where two fragments meet, a constant is per site, and is to be multiplied by both coverages. The adsorbate's atoms vibrate harmonically on a rigid slab, with imaginary modes and those under 50 cm⁻¹ raised to that, which understates the entropy of what is loosely bound.", "°C": [200, 300, 400], "forward": {"rev-vdW-DF2_zero_point_change_to_the_top_eV": -0.16, "rev-vdW-DF2_prefactor_over_the_top_at_300_°C_per_s": "1.7e+12", "log10_rate_constant_per_s": {"rev-vdW-DF2": [0.9, 2.9, 4.3], "r²SCAN+rVV10": [0.1, 2.2, 3.7], "optB88-vdW": [0.7, 2.8, 4.2], "RPBE": [0.1, 2.2, 3.8], "range": [0.8, 0.7, 0.6], "range_without_RPBE": [0.8, 0.7, 0.6]}}, "backward": {"rev-vdW-DF2_zero_point_change_to_the_top_eV": -0.06, "rev-vdW-DF2_prefactor_over_the_top_at_300_°C_per_s": "1.2e+13", "log10_rate_constant_per_s": {"rev-vdW-DF2": [4.9, 6.3, 7.4], "r²SCAN+rVV10": [3.1, 4.9, 6.2], "optB88-vdW": [4.8, 6.3, 7.4], "RPBE": [4.2, 5.8, 6.9], "range": [1.8, 1.4, 1.2], "range_without_RPBE": [1.8, 1.4, 1.2]}}}, "in_rev-vdW-DF2": {"apart": {"CH3CNCH3*": "C to 1 Rh; N to 1 Si", "CH3NCCH2*": "C to 1 Si; C to 1 Rh and 2 Si; N to 1 Si", "H*": "H to 1 Si"}, "along_the_path": {"before": {"eV_against_the_top_on_the_structures_mesh": -1.21, "parting_C1–H2_Å": 1.11, "bonded": "C to 1 Rh; N to 1 Si"}, "top": {"eV_against_the_top_on_the_structures_mesh": 0.0, "parting_C1–H2_Å": 1.62, "bonded": "H to 1 Si; C to 1 Rh; N to 1 Si"}, "after": {"eV_against_the_top_on_the_structures_mesh": -0.87, "parting_C1–H2_Å": 4.04, "bonded": "C to 1 Rh (×2); H to 1 Si; N to 1 Si"}}, "at_the_top": {"bonds_to_the_slab_Å": {"H2–Si(s)": [1.67], "C5–Rh(s)": [2.07], "N6–Si(s)": [1.78]}, "own_bonds_Å": {"C1–C5": 1.4, "C5–N6": 1.35, "N6–C7": 1.46}, "bader_charge_e": -0.95, "bader_charges_e": {"C1": -0.07, "C5": 0.33, "N6": -1.43, "C7": 0.34}, "work_function_eV": {"clean": 4.84, "with_it": 4.37}, "d_band_centre_of_the_bonded_atoms_when_clean_eV": -2.06, "largest_move_of_a_slab_atom_Å": 0.22, "wavenumbers_cm-1": "1164i 75 142 144 177 252 276 320 396 521 613 665 860 925 959 1042 1080 1160 1194 1308 1364 1408 1430 1449 1457 2929 2988 3002 3028 3093", "structure_Å": "C1 0.00 0.00 2.20; H2 1.53 -0.29 1.78; H3 0.02 -0.19 3.28; H4 -0.01 1.05 1.90; C5 -0.50 -0.96 1.31; N6 -0.73 -2.24 1.69; C7 -0.87 -2.71 3.06; H8 0.08 -2.63 3.61; H9 -1.64 -2.12 3.59; H10 -1.18 -3.76 3.04; Si(s) 2.09 -0.46 0.21; Rh(s) -0.25 -0.80 -0.73; Si(s) -0.51 -3.09 0.14"}}, "run_times": ["a search for a fragment's poses with the learned potential PET-MAD (106 atoms): 649 s on 16 vCPUs (AMD EPYC).", "a search for a step's saddles with the learned potential PET-MAD (106 atoms): 895 s on 16 vCPUs (Intel Xeon).", "rev-vdW-DF2 search for a saddle and its ends in our DFT code, with the learned potential PET-MAD choosing the steps (106 atoms): 6,031 s on 16 vCPUs (Intel Xeon).", "rev-vdW-DF2 relaxation of a slab in our DFT code (96 atoms): 34 s on 16 vCPUs (AMD EPYC).", "rev-vdW-DF2 single point on a slab in our DFT code, with a search for lower electronic states, 3 runs (96 to 106 atoms): 30 to 391 s each on 16 vCPUs (AMD EPYC, Intel Xeon).", "r²SCAN+rVV10 single point on a slab in our DFT code, with a search for lower electronic states, 2 runs (96 to 106 atoms): 138 to 229 s each on 16 vCPUs (AMD EPYC).", "optB88-vdW single point on a slab in our DFT code, with a search for lower electronic states, 2 runs (96 to 106 atoms): 26 to 100 s each on 16 vCPUs (AMD EPYC, Intel Xeon).", "RPBE single point on a slab in our DFT code, with a search for lower electronic states, 2 runs (96 to 106 atoms): 19 to 52 s each on 16 vCPUs (AMD EPYC).", "searches for saddles and their ends with a learned potential, and not DFT (106 atoms): 25 s on one shared H100.", "rev-vdW-DF2 force constants of an adsorbate by finite differences in our DFT code, 2 runs (106 atoms): 569 to 604 s each on 16 vCPUs (AMD EPYC)."]}